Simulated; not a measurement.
{"series": "dissociative adsorption, as the site changes (reaction: In(CH₃)₃(g) → In(CH₃)₂* + CH₃*; crystal: InN; face: (10-10); cover of the other sites: none)", "what_changes": "the site", "about": "These values are gathered from the members' own records, and the series may have further members that aren't given here. A pair of members is compared in the methods that have both. The methods disagree on it if two put it in opposite orders, each by more than any stated margin, and it's otherwise too close to tell if one is within that margin. Signs are counted likewise. A percentage is null where the mean size is within the margin. Agreement between methods doesn't show that they're right.", "quantities": [{"quantity": "the adsorption energy, in eV", "methods_and_checks": ["Plane-wave PAW DFT on slabs in the DFT code, with no zero-point terms. A learned potential proposed the structures, r²SCAN+rVV10 converged them, and any other method is a single point on those. This sort of step missed our check against measurements. Against 3 measured activation energies of hydrides' and HCl's sticking on Si(001) and Ge(001), with zero-point terms added and the lowest of our mechanisms for each, r²SCAN+rVV10 was off by 0.33 eV on average (98% of their mean size), and too low in each. On the same structures the error was 0.26 eV (77%) in HSE06-D3(BJ), 0.21 eV (62%) in rev-vdW-DF2, 0.19 eV (57%) in RPBE. An apparent activation energy of sticking is only a rough measure of the saddle's energy from the gas. RPBE has no dispersion term, so can put a state that dispersion binds, as it does a large adsorbed molecule, far too high. The methods' agreement is therefore also counted without it."], "members": [{"member": "at two bonded surface atoms (bare In and bare N)", "r²SCAN+rVV10": -2.04, "HSE06-D3(BJ)": -2.1, "rev-vdW-DF2": -1.62, "RPBE": -0.45}, {"member": "at two top atoms that face each other across a trough (bare In and bare N)", "note": "In its lowest product a fragment is also bonded to a further atom of the surface, and other members may have missed such a form.", "r²SCAN+rVV10": -2.04, "HSE06-D3(BJ)": -2.1, "rev-vdW-DF2": -1.62, "RPBE": -0.46}], "agreement": {"margin": 0.03, "all methods but RPBE": {"on_each_member's_sign": {"agree": 2, "disagree": 0}, "on_each_pair's_order": {"agree": 0, "disagree": 0, "too_close_to_tell": 1}}, "all methods": {"on_each_member's_sign": {"agree": 2, "disagree": 0}, "on_each_pair's_order": {"agree": 0, "disagree": 0, "too_close_to_tell": 1}}, "HSE06-D3(BJ) against r²SCAN+rVV10": {"on_each_member's_sign": {"agree": 2, "disagree": 0}, "on_each_pair's_order": {"agree": 0, "disagree": 0, "too_close_to_tell": 1}, "mean_difference": -0.06, "mean_absolute_difference_as_percent_of_the_mean_size": 2.9, "mean_absolute_difference_in_changes_between_members_as_percent_of_their_mean_size": null}, "rev-vdW-DF2 against r²SCAN+rVV10": {"on_each_member's_sign": {"agree": 2, "disagree": 0}, "on_each_pair's_order": {"agree": 0, "disagree": 0, "too_close_to_tell": 1}, "mean_difference": 0.42, "mean_absolute_difference_as_percent_of_the_mean_size": 20.6, "mean_absolute_difference_in_changes_between_members_as_percent_of_their_mean_size": null}, "RPBE against r²SCAN+rVV10": {"on_each_member's_sign": {"agree": 2, "disagree": 0}, "on_each_pair's_order": {"agree": 0, "disagree": 0, "too_close_to_tell": 1}, "mean_difference": 1.58, "mean_absolute_difference_as_percent_of_the_mean_size": 77.7, "mean_absolute_difference_in_changes_between_members_as_percent_of_their_mean_size": null}}}, {"quantity": "the reaction energy, in eV", "methods_and_checks": ["Plane-wave PAW DFT on slabs in the DFT code, with no zero-point terms. A learned potential proposed the structures, r²SCAN+rVV10 converged them, and any other method is a single point on those. This sort of step missed our check against measurements. Against 3 measured activation energies of hydrides' and HCl's sticking on Si(001) and Ge(001), with zero-point terms added and the lowest of our mechanisms for each, r²SCAN+rVV10 was off by 0.33 eV on average (98% of their mean size), and too low in each. On the same structures the error was 0.26 eV (77%) in HSE06-D3(BJ), 0.21 eV (62%) in rev-vdW-DF2, 0.19 eV (57%) in RPBE. An apparent activation energy of sticking is only a rough measure of the saddle's energy from the gas. RPBE has no dispersion term, so can put a state that dispersion binds, as it does a large adsorbed molecule, far too high. The methods' agreement is therefore also counted without it."], "members": [{"member": "at two bonded surface atoms (bare In and bare N)", "r²SCAN+rVV10": -2.6, "HSE06-D3(BJ)": -2.74, "rev-vdW-DF2": -2.27, "RPBE": -1.27}, {"member": "at two top atoms that face each other across a trough (bare In and bare N)", "note": "In its lowest product a fragment is also bonded to a further atom of the surface, and other members may have missed such a form.", "r²SCAN+rVV10": -2.54, "HSE06-D3(BJ)": -2.59, "rev-vdW-DF2": -2.13, "RPBE": -1.04}], "agreement": {"margin": 0.03, "all methods but RPBE": {"on_each_member's_sign": {"agree": 2, "disagree": 0}, "on_each_pair's_order": {"agree": 1, "disagree": 0}}, "all methods": {"on_each_member's_sign": {"agree": 2, "disagree": 0}, "on_each_pair's_order": {"agree": 1, "disagree": 0}}, "HSE06-D3(BJ) against r²SCAN+rVV10": {"on_each_member's_sign": {"agree": 2, "disagree": 0}, "on_each_pair's_order": {"agree": 1, "disagree": 0}, "mean_difference": -0.095, "mean_absolute_difference_as_percent_of_the_mean_size": 3.7, "mean_absolute_difference_in_changes_between_members_as_percent_of_their_mean_size": 150.0}, "rev-vdW-DF2 against r²SCAN+rVV10": {"on_each_member's_sign": {"agree": 2, "disagree": 0}, "on_each_pair's_order": {"agree": 1, "disagree": 0}, "mean_difference": 0.37, "mean_absolute_difference_as_percent_of_the_mean_size": 14.4, "mean_absolute_difference_in_changes_between_members_as_percent_of_their_mean_size": 133.3}, "RPBE against r²SCAN+rVV10": {"on_each_member's_sign": {"agree": 2, "disagree": 0}, "on_each_pair's_order": {"agree": 1, "disagree": 0}, "mean_difference": 1.42, "mean_absolute_difference_as_percent_of_the_mean_size": 55.1, "mean_absolute_difference_in_changes_between_members_as_percent_of_their_mean_size": 283.3}}}]}